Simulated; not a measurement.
{"formula": "Zr10MoBi5", "space_group": "I422", "property": "optical response and colour of a metal", "method": {"name": "r²SCAN", "program": "dft", "known_error": "In our tests on 21 metals, its reflectance near 633 nm missed the measured one by 4 percentage points in the median, but by 19 to 28 in copper, TiN and AuAl₂, and in an earlier test by 38 in VN."}, "notes": ["The spectrum is that of independent particles, without local fields or spin–orbit coupling. The free electrons' damping isn't calculated, but taken as 0.1 eV. The transitions between bands are smeared by 0.1 eV, and their lifetimes, which would smooth peaks and dips, are left out.", "A reflectance is a flat surface's at normal incidence, and the colour is that of its mirror reflection in daylight. They and ε are means over polarisations. The film is free-standing and has that mean ε, and the sunlight is AM1.5G. The sphere is far smaller than the wavelength, and a value for a range is a mean over photon energy. The dip is the lowest clear local minimum from 390 to 750 nm, and its place is only rough.", "The lowest plasmon is taken as the first energy at which ε₁ rises through zero with an ε₂ under 2, or under 5 if that zero is sharp. The strongest peak of energy loss can lie far higher. Over 8 eV ε₁ often grazes zero, so the plasmon can be many eV wide, and another zero could have counted. Its energy hasn't been tested against measurement."], "structure": {"cell": {"a": 11.382, "c": 5.703}, "sites": [["Zr", "4c", 0, 0.5, 0], ["Zr", "16k", 0.0758, 0.2155, 0.7616], ["Mo", "2a", 0, 0, 0], ["Bi", "2b", 0, 0, 0.5], ["Bi", "8j", 0.3361, 0.8361, 0.25]], "relaxed_in": "r²SCAN", "starting_structure": "a calculated one, made by putting other elements into a structure from the Materials Project or the Crystallography Open Database and relaxing it with the learned potential PET-OMat"}, "values": {"unscreened_plasma_energy_of_free_electrons_eV": 2.2, "least_unscreened_plasma_energy_over_polarisations_eV": 1.51, "polarisation_of_plasmon_and_onset": "along c", "lowest_plasmon_eV": 17.25, "interband_onset_eV": null, "reflectance_percent": {"450 nm": 46, "550 nm": 48, "633 nm": 51, "650 nm": 51}, "permittivity_at_633_nm": {"ε1": 2.3, "ε2": 19}, "dip_in_reflectance": {"wavelength_nm": 410, "reflectance_percent": 42}, "interband_ε2": {"0.5 eV": 66, "0.75 eV": 49, "1 eV": 38, "1.25 eV": 28, "1.5 eV": 23, "2 eV": 19, "3 eV": 13, "5 eV": 12}, "colour_CIELAB": {"L*": 75, "a*": 1, "b*": 3, "C*": 4}, "sunlight_absorbed_by_an_opaque_piece_percent": 46, "daylight_through_a_10_nm_film_percent": 27, "width_of_hyperbolic_range_eV": 0.0, "absorption_of_a_small_sphere_in_water_um2_per_um3": {"400 to 700 nm": 15, "700 to 1350 nm": 5.4}, "mean_interband_ε2_from_800_to_2500_nm": 39}, "ground_state": {"method": "r²SCAN", "program": "dft", "energy_above_hull_meV_per_atom": 18, "magnetic_order": "none"}, "notes_on_the_results": {"notes": ["The free electrons' plasma energy is 2.20 eV (1.5 across c and 3.2 along c). The plasmon is given for light polarised along c, where the crystal conducts best. That polarisation's ε₁ first rises through zero at 1.73 eV, but with an ε₂ of 19 that is too damped to count as a plasmon. The lowest zero that is sharp, or has little loss, is the plasmon at 17.25 eV.", "For light polarised along c, the ε₂ of the transitions between bands is already over 1 at 0.3 eV, the lowest energy that is looked at, so no onset is given. A clear window, in which it stays under 1 just above the plasmon, is looked for only where the plasmon lies under 5 eV.", "The absorption of a small sphere of it in water has no strong, clear peak between 0.5 and 5 eV, but rises to 41 μm² per μm³ by 5 eV. The sphere's plasmon needs ε₁ near −3.5 and a small ε₂.", "From 4.12 eV to 5.21 eV, ε₁ is negative for one polarisation and positive for another, and that is the widest of several such stretches. But to count as hyperbolic it has to be larger in size than ε₂ in both, and no such range is 0.05 eV wide. Within that stretch it comes nearest at 4.52 eV, where ε is 1.7 + 12i across c and −2.0 + 13i along c."]}, "run_times": {"this_property": ["r²SCAN single point with independent-particle optics (16 atoms, 160 k-points, 80-point k-mesh for the optics, 265 bands, k·p interpolation between the k-points): 2.4 min on 4 vCPUs (AMD EPYC)."]}}